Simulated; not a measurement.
{"formula": "LaIr2", "space_group": "Fd-3m", "property": "phonon-limited electrical resistivity", "method": {"name": "Harmonic phonons and their coupling to the electrons by linear response in PBEsol, with spin–orbit coupling, and then the Boltzmann equation, whose result our own script scales to the converged plasma energy", "program": "dft", "known_error": "In our tests on 16 heavy metals it gave 0.6 to 1.3 times the measured resistivities, and typically 0.85 times."}, "notes": ["The mesh of phonons stands for a supercell 13 Å wide. The electrons' smearing of 0.4 eV, with which the phonons were calculated, can hide a weak charge-density wave. For the sums over the Fermi surface, the phonons and their coupling were interpolated onto a much denser mesh.", "In our tests on 19 superconductors, which were without spin–orbit coupling, λ in PBEsol missed the value inferred from experiment by a factor of 1.4 on average.", "It's in PBEsol since the DFT code's linear response in r²SCAN doesn't take spin–orbit coupling."], "caution": "Some of these results are doubtful; see the notes after them.", "structure": {"origin_choice": 2, "cell": {"a": 7.702}, "sites": [["La", "8a", 0.125, 0.125, 0.125], ["Ir", "16d", 0.5, 0.5, 0.5]], "relaxed_in": "r²SCAN", "starting_structure": "a measured one from the Crystallography Open Database"}, "values": {"resistivity_300K_microohm_cm": 120, "resistivity_rise_300K_percent_per_K": 0.35, "resistivity_77K_microohm_cm": 23, "resistivity_of_8nm_wire_along_best_of_three_axes_300K_microohm_cm": 150, "current_weighted_mean_free_path_300K_nm": 2.8, "drude_lifetime_300K_fs": 8.3, "electronic_thermal_conductivity_by_wiedemann_franz_300K_W_per_m_K": 6.3, "plasma_energy_eV": 2.3, "root_mean_square_fermi_speed_1e6_m_per_s": 0.24, "states_of_both_spins_at_fermi_level_per_eV_per_atom": 0.61, "electron_phonon_coupling_lambda": 0.47, "transport_electron_phonon_coupling": 0.51, "phonon_energy_below_which_half_of_the_transport_coupling_lies_meV": 10, "phonon_energy_below_which_half_of_the_resistivity_at_77K_lies_meV": 10}, "ground_state": {"method": "r²SCAN", "program": "dft", "energy_above_hull_meV_per_atom": 0, "magnetic_order": "none"}, "notes_on_the_results": {"notes": ["A separate calculation in r²SCAN, without spin–orbit coupling, gave 54 μΩ cm at 300 K, so either value may be well off.", "The values aren't for the structure given, but for the one to which it relaxes again in PBEsol without spin–orbit coupling, where its volume is 2.5% smaller.", "In μΩ cm, the resistivity is 1207 times the transport coupling, λ_tr, over the square of the plasma energy in eV, times 0.98 for how fully 300 K excites the phonons, and times 0.97 for the rest: the current favours the states that scatter least, and the bands change within kT of the Fermi level. The rise with temperature and the value at 77 K are by Ziman's formula, which at 77 K lay 10 to 80% above the full Boltzmann equation in our tests.", "The mean free path is so short that a real crystal's resistivity would begin to saturate, below the value given. The wire is a square one along an edge of the cubic cell, whose walls scatter every electron diffusely. Wires in other directions may differ: in our two tests on cubic metals, they gave up to 7% more in NiAl, and about twice as much in ReO₃.", "The mean free path isn't scaled to the converged plasma energy, and its convergence with the mesh for the Fermi surface wasn't checked. With an eighth of the points on the mesh for the Fermi surface, the resistivity comes out 5% higher, and the wire's differs by 2%. The density of states on the mesh for the Fermi surface is 5% below the converged one, so λ is probably about as much too low. The figure that is given for the states at the Fermi level is the converged one, and not the mesh's. The phonons' own mesh wasn't refined. At q = (0.5, 0.5, 0.5) in the reciprocal axes of the cell that is given, where a distortion would double the primitive cell, the phonons are merely interpolated, so an instability there could be missed.", "The remaining notes are on the crystal's structure and ground state.", "Spin–orbit coupling takes the ground state's density of states at the Fermi level from 0.31 to 0.56 per eV per atom. So large a change may come from a sharp peak, and is then unreliable."]}, "run_times": {"this_property": ["PBEsol single point, 2 runs (6 atoms): 4 s (5×5×5 k-mesh) and 7 s (9×9×9 k-mesh) on 4 vCPUs (AMD EPYC).", "PBEsol relaxation (6 atoms, 7×7×7 k-mesh, 5 steps): 8 s on 4 vCPUs (AMD EPYC).", "PBEsol+SOC DFPT electron–phonon coupling with its ground state, Boltzmann resistivity and Eliashberg equations (6 atoms, 432 k-points, 16-point q-mesh, 8,192-point fine k- and q-mesh): 11 h on 60 vCPUs (Intel Xeon).", "Together these used 678 vCPU-hours."]}}